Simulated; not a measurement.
{"formula": "SrRhIrSi2", "space_group": "I-4m2", "property": "band gap", "method": {"name": "HSE06, without phonons or spin–orbit coupling", "program": "dft", "known_error": "In our tests HSE06 closed several narrow gaps, of up to 0.3 eV, and an optical one of 0.75 eV. A zero can also be false where the real crystal has a lower symmetry."}, "structure": {"cell": {"a": 4.122, "c": 10.535}, "sites": [["Sr", "2a", 0, 0, 0], ["Rh", "2c", 0, 0.5, 0.25], ["Ir", "2d", 0, 0.5, 0.75], ["Si", "4e", 0, 0, 0.3648]], "relaxed_in": "r²SCAN", "starting_structure": "a calculated one from the Open Quantum Materials Database"}, "values": {"band_gap_eV": 0.0, "band_gap_with_spin_orbit_eV": null}, "ground_state": {"method": "r²SCAN", "program": "dft", "energy_above_hull_meV_per_atom": 0, "band_gap_eV": 0.0, "band_gap_with_spin_orbit_eV": 0.0, "magnetic_order": "none"}, "notes_on_the_results": {"notes": ["HSE06 with spin–orbit coupling wasn't run, since so plain a metal would have no gap with it either."]}, "run_times": {"this_property": ["HSE06 single point with band energies (5 atoms, 243 k-points, bands at 6 k-points): 68 s on 16 vCPUs (AMD EPYC)."]}}